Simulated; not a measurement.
{"formula": "HfGeO4", "space_group": "I4_1/a", "property": "point defect", "of": {"defect": "interstitial H"}, "method": {"name": "DD-RSH-CAM supercell at one k-point, with the atoms relaxed from where r²SCAN left them after a search in PBEsol, and corrected for its size, with r²SCAN's changes of energy in a larger supercell of 192 atoms", "program": "VASP 6.6.1, with our DFT code for the band gap and the permittivities, and pydefect 0.10.1 for the correction", "known_error": "Hydrogen's levels were 0.13 eV from measured ones on average in eight semiconductors, though in wide gaps it came out deep where a shallow state is also seen; those tests had no larger supercell and no relaxation in the hybrid."}, "notes": ["Charges from +1 to −1 were calculated, in a supercell of 96 atoms whose images lie 9.7 Å apart. There, at one mean-value k-point, away from Γ, VASP relaxed 13 defect structures with PBEsol, and then, with r²SCAN, the best at each charge that the defect held. A relaxation stops, often at its first step in the second functional, once it is predicted to gain under 4 meV more in the first or 8 meV in the second, and that gain is counted. One that runs out of steps may have up to 50 meV left. The size correction (after Kumagai and Oba) uses a static permittivity of 13.9 to 17.3 by axis.", "Only its likeliest places were calculated, so a lower one may have been missed. Only the nearest neighbours are listed, so longer bonds may be left out.", "The remaining notes are on the crystal's structure and ground state.", "The gap in r²SCAN is typically 20 to 30% too narrow, by our tests."], "structure": {"origin_choice": 2, "cell": {"a": 4.854, "c": 10.52}, "sites": [["Hf", "4a", 0, 0.25, 0.125], ["Ge", "4b", 0, 0.25, 0.625], ["O", "16f", 0.1725, 0.0183, 0.2933]], "relaxed_in": "r²SCAN", "starting_structure": "a measured one from the Crystallography Open Database"}, "values": {"host_band_gap_eV": 7.63, "stable_charges": [1, -1], "transition_levels": [{"charges": "+1/-1", "above_valence_band_eV": 5.33, "below_conduction_band_eV": 2.3}]}, "ground_state": {"method": "r²SCAN", "program": "our DFT code", "energy_above_hull_meV_per_atom": 0, "magnetic_order": "none"}, "notes_on_the_results": {"notes": ["VASP then relaxed the perfect cell and three of the defect's structures in DD-RSH-CAM, on the same lattice. The perfect cell's atoms moved by up to 0.02 Å, which gained 0.30 eV, and the defect's structures were given the same moves beforehand. The valence-band top is the perfect cell's highest level, moved by r²SCAN's step from its k-point to the true top. The gap of 7.63 eV is DD-RSH-CAM's by our DFT code on r²SCAN's structure, plus the 0.12 eV by which relaxing widened it at the cell's k-point. These values leave out spin–orbit coupling, which hardly changes the ground state's gap. DD-RSH-CAM's share of exact exchange falls from 100% at short range to 23% at long range, which is the inverse of the crystal's electronic permittivity, and is half way between at 0.3 Å. Where a band edge is made of d levels whose shell isn't full, DD-RSH-CAM's gap can be far too wide: by 1 to 3 eV in the monoxides from MnO to NiO (Liu et al., 2020, J. Phys.: Condens. Matter 32, 015502). In our tests it is 0.7 eV too wide in TiO₂, whose shell is empty, and in LiCoO₂, whose cobalt has no moment, it is 6.5 eV where HSE06 gives 4.2.", "With r²SCAN, VASP also relaxed the states that are stable or nearly so in a larger supercell, of 192 atoms whose images lie 13.7 Å apart, and corrected them likewise. That changed their energies by +0.01 eV at +1, 0.00 eV at 0 and −0.06 eV at −1. DD-RSH-CAM wasn't run in that cell, and its energies at those charges are given the same changes.", "As the Fermi level rises through the gap, the defect's charge goes from +1 to −1. (+1/−1) lies 5.33 eV above the valence-band top and 2.30 eV below the conduction-band bottom. It takes more than one electron at once (negative U), and there the charge 0 lies 0.85 eV higher.", "Counting from the valence-band top, the study from r²SCAN's energies, in HSE06's gap of 6.2 eV, has (+1/−1) at 4.34 eV. That puts (+1/−1) 1.87 eV below HSE06's conduction-band bottom.", "At a charge of +1, it has 1 O at 0.98 Å. At a charge of −1, it has 1 Ge at 1.48 Å.", "The defect's own relaxation in DD-RSH-CAM gained 0.04 eV at +1, 0.07 eV at 0 and 0.03 eV at −1.", "From H₂ gas at 1000 K and 1 bar, whatever else that would form, H⁺ costs −2.73 eV with the Fermi level at the valence-band top."]}, "run_times": {"this_property": ["Our DFT code, r²SCAN DFPT permittivity and Born charges with their ground state (12 atoms, 75 k-points, further k-points of its own for the field's response): 9 s on 16 vCPUs (AMD EPYC).", "Our DFT code, RPA@r²SCAN dielectric matrix at one q-point with its ground state (12 atoms, 9 k-points, 1,113 empty bands, 150 eV screening cutoff): 14 s on 16 vCPUs (AMD EPYC).", "Our DFT code, DD-RSH-CAM single point (12 atoms, 4×4×4 k-mesh): 21 s on 16 vCPUs (AMD EPYC).", "Our DFT code, DD-RSH-CAM's screened stand-in single point with band energies (12 atoms, 4×4×4 k-mesh, bands at 2 k-points): 41 s on 16 vCPUs (AMD EPYC).", "Our DFT code, r²SCAN single point (12 atoms, 75 k-points): 5 s on 4 vCPUs (Intel Xeon 6975P-C).", "Our DFT code, HSE06 single point with band energies (12 atoms, 4×4×4 k-mesh, bands at 2 k-points): 31 s on 16 vCPUs (AMD EPYC).", "Our DFT code, r²SCAN single point with band energies (12 atoms, 147 k-points, bands at 4 k-points): 5 s on 4 vCPUs (Intel Xeon 6975P-C).", "Our DFT code, r²SCAN DFPT Γ-point phonons, permittivity and Born charges with their ground state (12 atoms, 75 k-points, further k-points of its own for the field's response): 48 s on 4 vCPUs (Intel Xeon 6975P-C).", "pydefect, finite-size charge corrections, 17 runs: 2 to 4 s each on 4 vCPUs, summing to 39 s.", "Its runs, timed or not, include those on the perfect crystal, and the semilocal search for the defect's structures."]}}